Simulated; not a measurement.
{"formula": "La3Ni", "space_group": "Pnma", "property": "relaxed structure and ground state", "method": {"name": "BLYP", "program": "dft", "in_general": "The crystal is relaxed with density functional theory in a plane-wave PAW code, using BLYP, a GGA functional, with spin. DFT starts from a learned potential's guess (PET-MAD or PET-OMat) where that lies near the starting structure, and from the starting structure too where the guess goes far. A few collinear magnetic orders are tried wherever a moment survives, and the relaxation keeps the starting symmetry unless such an order lowers it. All this is at 0 K, for perfectly ordered crystals, without zero-point energy, spin–orbit coupling, a Hubbard U or long-range dispersion forces."}, "structure": {"cell": {"a": 7.325, "b": 10.561, "c": 6.751}, "sites": [["La", "4c", 0.0398, 0.25, 0.1573], ["La", "8d", 0.1726, 0.072, 0.6748], ["Ni", "4c", 0.3812, 0.25, 0.9265]], "relaxed_in": "BLYP", "starting_structure": "a calculated one from the Materials Project", "before_relaxation": {"space_group": "Pnma", "cell": {"a": 7.111, "b": 10.253, "c": 6.682}, "sites": [["La", "4c", 0.0423, 0.25, 0.1447], ["La", "8d", 0.1628, 0.0697, 0.6754], ["Ni", "4c", 0.3789, 0.25, 0.9331]]}}, "values": {"volume_Å3_per_atom": 32.64, "density_g_per_cm3": 6.05, "formation_energy_eV_per_atom": -0.264, "band_gap_eV": 0.0, "magnetic_order": "none"}, "notes_on_the_results": {"notes": ["Relaxed La₃Ni: space group Pnma, 16 atoms in the primitive cell, 32.64 Å³ per atom, 6.05 g/cm³", "Neighbours: La1 has 2 Ni at 2.95 and 3.04 Å (144° apart) and 12 La at 3.87 to 4.09 Å. La2 has 2 Ni at 2.93 and 2.96 Å (96° apart) and 11 La at 3.76 to 4.09 Å [1 more Ni at 3.81 Å]. Ni has 6 La at 2.93 to 3.04 Å [trigonal prism].", "Formation energy: −0.264 eV per atom, from double hcp La (space group P6_3/mmc) and ferromagnetic fcc Ni (space group Fm-3m).", "Magnetism: no moments. No lower state came from starting with parallel or opposed spins.", "Band gap (BLYP): none, so it is a metal. The density of states at the Fermi level, averaged over about 0.1 eV, is 1.36 per eV per atom."]}, "run_times": {"this_calculation": ["BLYP single point, 16 runs (16 atoms): from 22 s (72 k-points, light settings) to 87 s (72 k-points, spin-polarised, light settings) on 4 vCPUs (AMD EPYC), summing to 14 min.", "BLYP single point, 4 runs (16 atoms, 72 k-points, spin-polarised, light settings): 13 to 40 s each on 16 vCPUs (AMD EPYC), summing to 96 s.", "BLYP relaxation (16 atoms, 90 k-points, 6 steps): 26 s on 16 vCPUs (AMD EPYC).", "BLYP single point with band energies (16 atoms, 90 k-points, bands at 111 k-points): 43 s on 16 vCPUs (AMD EPYC).", "Together these used 1.7 vCPU-hours."]}}